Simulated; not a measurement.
{"formula": "Ca3UZr2N6", "space_group": "C2/m", "property": "band gap", "method": {"name": "HSE06, without phonons or spin–orbit coupling", "program": "dft", "known_error": "In our tests HSE06 left no gap in two magnets that are measured to have one of about 1 eV or more."}, "notes": ["The calculation keeps the crystal's symmetry, so it could miss a gap that needs orbitals or charges to order, or atoms to pair.", "The remaining notes are on the crystal's structure and ground state.", "A partly filled 5f shell has several states in r²SCAN, and a calculation can end in one that is up to 0.1 eV per atom above the lowest, with another gap and another ranking of the magnetic orders. In our tests, r²SCAN's volumes for metals with moments on uranium ran from 4% too small to 7% too large. In our tests against measurement, r²SCAN bound U₂N₃ too strongly, by 0.12 to 0.15 eV per atom, though it had UN's formation energy right.", "DFT can miss strong correlation in the 5f bands of uranium, so the real states at the Fermi level may be quite different.", "r²SCAN can give a metal moments that are too large, or that the real one lacks, and can choose the wrong order."], "caution": "The crystal's structure or ground state is in some doubt; see the notes after the results.", "structure": {"cell": {"a": 5.829, "b": 10.093, "c": 5.937, "beta": 109.1}, "sites": [["Ca", "2a", 0, 0, 0], ["Ca", "4g", 0, 0.3312, 0], ["U", "2d", 0, 0.5, 0.5], ["Zr", "4h", 0, 0.1664, 0.5], ["N", "4i", 0.239, 0, 0.7134], ["N", "8j", 0.2374, 0.3338, 0.7146]], "relaxed_in": "r²SCAN", "starting_structure": "a calculated one from the Alexandria database"}, "values": {"band_gap_eV": 0.0}, "ground_state": {"method": "r²SCAN", "program": "dft", "energy_above_hull_meV_per_atom": 0, "band_gap_eV": 0.0, "band_gap_with_spin_orbit_eV": 0.0, "magnetic_order": "ferromagnetic", "kind_of_order_is_decided_in_this_method": false}, "notes_on_the_results": {"notes": ["Neither spin has a gap at the Fermi level in HSE06.", "The remaining notes are on the crystal's structure and ground state.", "The ground state's moments on uranium are the spins alone, without the orbital moments that spin–orbit coupling brings. The real moments on uranium, and their order, may be quite different, and in many such metals they vanish.", "The magnetic order is undecided, since the lowest states are too close to rank with confidence."]}, "run_times": {"this_property": ["HSE06 single point with band energies, 2 runs (12 atoms, 100 k-points, bands at 9 k-points, spin-polarised): 5.3 to 5.9 min each on 16 vCPUs (AMD EPYC).", "PBEsol+U single point, 3 runs (12 atoms, 3×3×3 k-mesh, spin-polarised): 11 to 14 s each on 4 vCPUs (AMD EPYC), summing to 36 s.", "PBEsol+U search for the lowest filling of the orbitals (12 atoms, 3×3×3 k-mesh, spin-polarised, light settings): 82 s on 4 vCPUs (AMD EPYC).", "Together these used 3.1 vCPU-hours."]}}